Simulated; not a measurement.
{"title": "an adsorbed TaOF₂ taking F from the terrace, and leaving as TaOF₃, on Ta(110) with 1 F on the cell's terrace", "sort": "a metal adatom's uptake of a ligand, and its desorption", "process": "chemical etching, by neutral molecules or atoms in a vacuum, with no ions, light or solvent", "equation": "*TaOF₂ + *F → TaOF₃(g)", "notation": "A star marks an atom or group that is bound to the metal, and (g) one molecule in the gas. The adatom is written with every ligand that touches it, whether or not that also touches the terrace.", "surface": "Ta(110), with one Ta adatom as *TaOF₂, and 1 further F on the terrace in each cell (0.8 per nm²). A learned potential relaxed 240 arrangements, and DFT 3 of the lowest that have just those ligands on the adatom, a further F near it and a whole terrace. The lowest that kept those ligands and the terrace in DFT began the search for paths. But the energies count from a form that r²SCAN+rVV10 puts about 0.07 eV lower. It came from a later check, which compared the minima that DFT had already met with any new ones that a learned potential proposed and DFT relaxed, with the further F at any distance. Another may be lower still.", "series": [{"series": "A metal's adatom takes a ligand from the terrace and desorbs (the element that it takes: F; the atoms of that element that it already has: 2; its other ligands, which are O atoms: 1; the atoms of that element on the cell's terrace: 1)", "what_changes": "the metal and its face", "here": "Ta on Ta(110)"}, {"series": "A metal's adatom takes a ligand from the terrace and desorbs (the metal and its face: Ta on Ta(110); the atoms of that element that it already has: 2; its other ligands, which are O atoms: 1; the atoms of that element on the cell's terrace: 1)", "what_changes": "the element that it takes", "here": "F"}, {"series": "A metal's adatom takes a ligand from the terrace and desorbs (the metal and its face: Ta on Ta(110); the element that it takes: F; its other ligands, which are O atoms: 1; the atoms of that element on the cell's terrace: 1)", "what_changes": "the atoms of that element that it already has", "here": 2}, {"series": "A metal's adatom takes a ligand from the terrace and desorbs (the metal and its face: Ta on Ta(110); the element that it takes: F; the atoms of that element that it already has: 2; the atoms of that element on the cell's terrace: 1)", "what_changes": "its other ligands, which are O atoms", "here": 1}, {"series": "A metal's adatom takes a ligand from the terrace and desorbs (the metal and its face: Ta on Ta(110); the element that it takes: F; the atoms of that element that it already has: 2; its other ligands, which are O atoms: 1)", "what_changes": "the atoms of that element on the cell's terrace", "here": 1}], "method": {"slab": "The slab was cut from the bulk crystal, with 4 atomic layers. The lowest 2 are held at the bulk's places. For this record DFT relaxed all but the 32 held atoms of the slab's 69 (Ta₆₅OF₃), in a periodic cell of 11.41 by 11.41 Å at 109° (1.23 nm²) that is 22.5 Å high.", "dft": "Plane-wave PAW DFT, with a cutoff of 570 eV (around which the plane waves fade out), a 3×3 mesh of k-points shifted from Γ by 0.5 and 0.5 of a step, Gaussian smearing of 0.2 eV and a dipole correction. Each gas is one molecule in a box, at the same cutoff. Structures were converged on r²SCAN+rVV10's own forces, to 0.03 eV/Å unless a doubt says otherwise, by our optimiser, in which a learned potential only chooses the next point. Each energy is then a single point with a search for lower electronic states, magnetic ones included. The values in rev-vdW-DF2 and RPBE are such single points on r²SCAN+rVV10's structures, and not those methods' own minima or saddles. RPBE has no dispersion term, so can put a state that dispersion binds, as it does a large adsorbed molecule, far too high.", "search": "Paths were searched with the potential PET-MAD (PET-MAD-S 1.6, learned from r²SCAN without spin), with D3(BJ) added. From 2 choices of reacting atoms it relaxed 112 poses with the bonds half made, tried to climb from 16 of them to saddles, and drove the bonds from 10 other starts, and found 22 paths, repeats included. The choices were of these sorts: with F pulled along the terrace; with F pulled off the terrace. 4 of the lowest paths were then tried in DFT. The record gives the lowest, preferring those without side reactions. Each saddle has a negative curvature in DFT, and was followed down on both sides. A lower path, or another reaction altogether, may exist. Beside those counts, a second search from 40 new starts, with another learned potential, offered DFT one further path. A further search with the first potential set a terrace's F down all around the group, and pulled it in from 8 places where it came to rest. That gave no path, or none that looked clearly better, for DFT to follow. The path leaves out a move of over 1 Å on the terrace. So a learned potential tried 257 hops, turns and uptakes, in search of a whole route, with any minima that the terrace's symmetry or an exchange of like atoms relates taken as one. DFT sized 1 route, by a few steps of relaxation at new minima, and across the proposed modes of new saddles.", "zero_point_terms": "They are harmonic, from the vibrations of 9 atoms at and around the reacting bonds, with all the others held.", "warnings": "The optimiser's points go through the program's interface for dynamics, which can warn of a trajectory's energy whenever the search jumps to an unrelated structure. A real change of electronic state at a given structure shows against its single point, and is then listed as a doubt."}, "known_errors": ["This sort of step hasn't been checked against measurements. In a related check of 14 measured bonds of H, O, Cl and I atoms to metals, r²SCAN+rVV10 overbound by a mean 12% (28% in the four with a halogen), where RPBE erred by 5%.", "In 25 such steps whose site and path were searched again, from other seeds and harder, the barrier moved by a mean 0.09 eV (16%). It fell by 0.1 to 0.2 eV in four, and rose by 0.1 to 0.5 eV in six. ", "Energies are electronic ones, extrapolated to no smearing, with no zero-point, thermal or entropy terms and no spin–orbit coupling. They hold for this slab and coverage, and the slab's size wasn't varied for this case.", "The adatom stands for one that a step edge, an ion or earlier etching has supplied, and the cost of making it isn't included. Real metals often etch through a thicker reacted layer, or as dimers and trimers, which weren't calculated."], "doubts": ["Some of these results are doubtful; see the notes after them."], "reacting_bonds": {"mechanism_searched": "The adatom binds one more F, which may also stay bound to the terrace. The path ends at the adsorbed TaOF₃, if that has a minimum, and the desorption is then given only as an energy.", "bonds_to_form": ["Ta65–F69"], "bonds_free_to_break_or_stay": ["Ta49–F69", "Ta54–F69", "Ta50–F69"]}, "outcome": "One saddle was found on the path. The step's largest rise is from the surface before the step to the products apart. The barrier counts from before a move of 5.0 Å to the path's start, whose own saddle wasn't located. At the path's end the new ligand is on 1 terrace atom.", "values": [{"quantity": "barrier", "definition": "The energy of the saddle less that of the surface before the step. The path itself starts 0.13 eV above the latter, and no saddle between those two was converged.", "eV": {"r²SCAN+rVV10": 0.77, "rev-vdW-DF2": 0.73, "RPBE": 0.81}, "agreement": "The slab's 2 methods with dispersion span 0.04 eV, or 5% of r²SCAN+rVV10's value.", "zero_point_term_to_add_eV": {"r²SCAN+rVV10": 0.0}}, {"quantity": "reverse barrier", "definition": "The energy of the saddle less that of the path's end.", "eV": {"r²SCAN+rVV10": 0.21, "rev-vdW-DF2": 0.24, "RPBE": 0.26}, "agreement": "The slab's 2 methods with dispersion span 0.03 eV, or 14% of r²SCAN+rVV10's value.", "zero_point_term_to_add_eV": {"r²SCAN+rVV10": 0.0}}, {"quantity": "largest rise", "definition": "Each method's own largest rise from one state to a later one, between the reactants and the products, among the states that it calculated. In r²SCAN+rVV10 it's from the surface before the step to the products apart.", "eV": {"r²SCAN+rVV10": 4.15, "rev-vdW-DF2": 3.36, "RPBE": 2.13}, "agreement": "The slab's 2 methods with dispersion span 0.79 eV, or 19% of r²SCAN+rVV10's value.", "zero_point_term_to_add_eV": {"r²SCAN+rVV10": -0.01}}, {"quantity": "reaction energy", "definition": "The energy of the products apart less that of the surface before the step. It's negative where the step releases energy. The surface after was relaxed from this path's end, and may not be in its lowest form.", "eV": {"r²SCAN+rVV10": 4.15, "rev-vdW-DF2": 3.36, "RPBE": 2.13}, "agreement": "The slab's 2 methods with dispersion agree on the sign, and span 0.79 eV, or 19% of r²SCAN+rVV10's value. RPBE, without dispersion, has the same sign as r²SCAN+rVV10.", "zero_point_term_to_add_eV": {"r²SCAN+rVV10": -0.01}}, {"quantity": "reaction energy before anything leaves", "definition": "The energy of the path's end less that of the surface before the step. The path's end may not be the adsorbed product's lowest form.", "eV": {"r²SCAN+rVV10": 0.56, "rev-vdW-DF2": 0.5, "RPBE": 0.55}, "agreement": "The slab's 2 methods with dispersion agree on the sign, and span 0.06 eV, or 11% of r²SCAN+rVV10's value. RPBE, without dispersion, has the same sign as r²SCAN+rVV10.", "zero_point_term_to_add_eV": {"r²SCAN+rVV10": 0.0}}, {"quantity": "desorption energy of what leaves", "definition": "The energy of the products apart less that of the path's end. It includes the surface's relaxation afterwards, and no barrier to it was searched for. The path's end may not be the adsorbed product's lowest form.", "eV": {"r²SCAN+rVV10": 3.58, "rev-vdW-DF2": 2.86, "RPBE": 1.58}, "agreement": "The slab's 2 methods with dispersion agree on the sign, and span 0.72 eV, or 20% of r²SCAN+rVV10's value. RPBE, without dispersion, has the same sign as r²SCAN+rVV10.", "zero_point_term_to_add_eV": {"r²SCAN+rVV10": -0.01}}, {"quantity": "reaction energy to the lowest adsorbed product found", "definition": "The energy of the lowest adsorbed product found, less that of the surface before the step. It came from a later check, which compared the minima that DFT had already met with any new ones that a learned potential proposed and DFT relaxed. No path to it is given. In it the adatom is on 3 terrace atoms, and has F at 1.87 Å (clear of the terrace), F at 1.96 Å (on 1 terrace atom), F at 1.97 Å (on 1 terrace atom) and O at 2.06 Å (on 3 terrace atoms).", "eV": {"r²SCAN+rVV10": 0.28, "rev-vdW-DF2": 0.15, "RPBE": 0.2}, "agreement": "The slab's 2 methods with dispersion agree on the sign, and span 0.13 eV, or 46% of r²SCAN+rVV10's value. RPBE, without dispersion, has the same sign as r²SCAN+rVV10."}, {"quantity": "desorption energy from the lowest adsorbed product found", "definition": "The energy of the products apart less that of this adsorbed product. No barrier to it was searched for.", "eV": {"r²SCAN+rVV10": 3.86, "rev-vdW-DF2": 3.21, "RPBE": 1.93}, "agreement": "The slab's 2 methods with dispersion agree on the sign, and span 0.65 eV, or 17% of r²SCAN+rVV10's value. RPBE, without dispersion, has the same sign as r²SCAN+rVV10."}], "rate_constants": {"about": "log₁₀ of rates in s⁻¹ over one saddle at one site, by harmonic transition-state theory. Each takes its method's energies, and r²SCAN+rVV10's quantum vibrations of the atoms that the zero-point terms cover, with those under 50 cm⁻¹ raised to that. The spread is that of the methods with dispersion. It isn't the whole error, since tunnelling, other paths, anharmonic motion and the other atoms' entropy are left out. None is given where a barrier is too low for the theory, or from a molecule that the method binds by under 3kT. They haven't been checked against measurements, and aren't rates of growth or etching.", "tables": [{"of": "From the surface before the step over the saddle. The products lie above this saddle, so the whole step can be far slower.", "rates": [{"celsius": 25, "log10_per_second": {"r²SCAN+rVV10": -0.7, "rev-vdW-DF2": -0.2, "RPBE": -1.5}, "spread_in_decades": 0.5}, {"celsius": 250, "log10_per_second": {"r²SCAN+rVV10": 4.8, "rev-vdW-DF2": 5.2, "RPBE": 4.4}, "spread_in_decades": 0.4}, {"celsius": 600, "log10_per_second": {"r²SCAN+rVV10": 7.8, "rev-vdW-DF2": 8.0, "RPBE": 7.5}, "spread_in_decades": 0.2}]}, {"of": "Backwards from the path's end over the saddle.", "rates": [{"celsius": 25, "log10_per_second": {"r²SCAN+rVV10": 8.8, "rev-vdW-DF2": 8.3, "RPBE": 8.0}, "spread_in_decades": 0.5}, {"celsius": 250, "log10_per_second": {"r²SCAN+rVV10": 10.3, "rev-vdW-DF2": 10.0, "RPBE": 9.8}, "spread_in_decades": 0.3}, {"celsius": 600, "log10_per_second": {"r²SCAN+rVV10": 11.1, "rev-vdW-DF2": 11.0, "RPBE": 10.8}, "spread_in_decades": 0.1}]}]}, "notes": ["rev-vdW-DF2's values are less sure, since the program warned of the surface before the step, the saddle and the path's end (density in vacuum).", "RPBE's values are less sure, since the program warned of the surface before the step, the saddle and the path's end (density in vacuum)."], "states": {"about": "All of these are r²SCAN+rVV10's, unless a key names another method. An atom's number is its place in the cell, and a bonded neighbour is any atom within about 1.3 times the sum of the covalent radii, which at a saddle can be a mere contact. Energies count from the surface before the step, with any arriving gas far away. An imaginary wavenumber is from DFT's curvature along a direction that the optimiser's model gave, so its size is a lower limit. Where a molecule has no bound empty level, its LUMO is a state of its box. A d band's centre is taken from 10 eV below the Fermi level to 5 eV above. The dipole is the whole cell's, and is positive where its positive end is on top.", "in_order": [{"state": "the surface before the step", "is": "a minimum", "energy_eV": 0.0, "lengths_Å": {"Ta65–F69": 4.64, "Ta49–F69": 5.56, "Ta54–F69": 3.87, "Ta50–F69": 3.23}, "bonded_neighbours_Å": {"Ta49": "F68 2.13, 11 Ta at 2.82 to 3.44", "Ta50": "10 Ta at 2.69 to 3.43", "Ta54": "10 Ta at 2.76 to 3.43", "Ta65": "F67 1.88, F68 2.01, O66 1.90, Ta53 2.67, Ta49 2.96, Ta52 3.02, Ta56 3.14", "F69": "Ta51 2.10, Ta55 2.11"}, "bader_charges_e": {"Ta49": 0.33, "Ta50": -0.12, "Ta54": -0.12, "Ta65": 1.64, "F69": -0.77}, "work_function_eV": 4.98, "d_band_centres_from_the_fermi_level_eV": {"Ta49": 0.67, "Ta50": 0.52, "Ta54": 0.62, "Ta65": 0.34}, "dipole_e_Å": 0.03}, {"state": "the path's start", "is": "a minimum", "energy_eV": 0.13, "lengths_Å": {"Ta65–F69": 3.66, "Ta49–F69": 3.9, "Ta54–F69": 2.17, "Ta50–F69": 4.5}, "other_bonds_since_the_reactants": "Ta51–O66, Ta53–F69 and Ta58–F69 formed, and Ta51–F69 and Ta55–F69 parted"}, {"state": "the saddle", "is": "a saddle", "energy_eV": 0.77, "lengths_Å": {"Ta65–F69": 2.15, "Ta49–F69": 3.29, "Ta54–F69": 2.7, "Ta50–F69": 4.36}, "angles_deg": {"Ta49–F69–Ta65": 63, "Ta54–F69–Ta65": 133, "Ta50–F69–Ta65": 104}, "imaginary_wavenumber_per_cm": 62, "bonded_neighbours_Å": {"Ta49": "F68 2.08, 11 Ta at 2.76 to 3.56", "Ta50": "10 Ta at 2.75 to 3.34", "Ta54": "10 Ta at 2.74 to 3.56", "Ta65": "F67 1.89, F68 2.05, F69 2.15, O66 1.93, Ta53 2.72, Ta52 2.89, Ta49 3.00, Ta56 3.11", "F69": "Ta65 2.15, Ta53 2.17"}, "bader_charges_e": {"Ta49": 0.35, "Ta50": -0.1, "Ta54": -0.07, "Ta65": 1.85, "F69": -0.77}, "work_function_eV": 5.12, "dipole_e_Å": -0.06, "other_bonds_since_the_reactants": "Ta53–F69 formed, and Ta51–F69 and Ta55–F69 parted"}, {"state": "the path's end", "is": "a minimum", "energy_eV": 0.56, "lengths_Å": {"Ta65–F69": 2.01, "Ta49–F69": 3.42, "Ta54–F69": 3.57, "Ta50–F69": 5.04}, "bonded_neighbours_Å": {"Ta49": "F68 2.11, 11 Ta at 2.78 to 3.47", "Ta50": "10 Ta at 2.78 to 3.29", "Ta54": "10 Ta at 2.73 to 3.44", "Ta65": "F67 1.89, F69 2.01, F68 2.06, O66 2.02, Ta52 2.72, Ta53 2.93, Ta56 3.08, Ta49 3.13", "F69": "Ta65 2.01, Ta53 2.16"}, "bader_charges_e": {"Ta49": 0.37, "Ta50": -0.12, "Ta54": -0.15, "Ta65": 1.84, "F69": -0.75}, "work_function_eV": 4.99, "dipole_e_Å": 0.03, "other_bonds_since_the_reactants": "Ta51–O66 and Ta53–F69 formed, and Ta51–F69 and Ta55–F69 parted"}, {"state": "the surface after the step", "is": "a minimum", "bonded_neighbours_Å": {"Ta49": "10 Ta at 2.78 to 3.29", "Ta50": "10 Ta at 2.78 to 3.29", "Ta54": "10 Ta at 2.77 to 3.29"}, "bader_charges_e": {"Ta49": -0.13, "Ta50": -0.13, "Ta54": -0.13}, "work_function_eV": 4.98, "dipole_e_Å": 0.04}, {"state": "the leaving gas", "is": "a molecule of TaOF₃", "lengths_Å": {"Ta65–F69": 1.86}, "bonded_neighbours_Å": {"Ta65": "O66 1.71, F68 1.86, F67 1.86, F69 1.86", "F69": "Ta65 1.86"}, "bader_charges_e": {"Ta65": 2.92, "F69": -0.66}, "homo_lumo_gap_eV": {"r²SCAN+rVV10": 6.65}}]}, "structures": {"about": "Positions in Å of the reacting groups and the atoms that hold them, with the vacuum along +z. The minima and saddles are r²SCAN+rVV10's. The slab is periodic in its plane, so two bonded atoms may be printed a cell apart.", "the path's start": "Ta49 3.75 5.35 13.19; Ta50 2.79 8.14 12.91; Ta51 5.70 0.11 13.01; Ta52 4.55 2.66 12.75; Ta53 6.74 5.41 12.97; Ta54 5.59 8.16 12.88; Ta56 7.60 2.70 12.94; Ta58 8.59 8.07 12.94; Ta65 5.65 3.91 14.97; O66 6.07 2.11 14.26; F67 6.20 4.15 16.76; F68 4.13 5.23 15.26; F69 6.99 7.25 14.26", "the saddle": "Ta49 3.62 5.27 13.12; Ta50 2.82 8.12 12.88; Ta51 5.71 -0.05 12.94; Ta52 4.59 2.63 12.86; Ta53 6.78 5.45 12.85; Ta54 5.71 8.15 12.93; Ta56 7.57 2.76 12.99; Ta58 8.65 8.09 12.87; Ta65 5.69 4.21 15.01; O66 6.10 2.42 14.41; F67 6.18 4.13 16.84; F68 4.03 5.39 15.16; F69 6.27 6.27 14.79", "the path's end": "Ta49 3.71 5.30 13.18; Ta50 2.83 8.09 12.90; Ta51 5.70 0.10 13.02; Ta52 4.56 2.69 12.78; Ta53 6.74 5.37 13.01; Ta54 5.69 8.09 12.86; Ta56 7.54 2.67 12.95; Ta58 8.59 8.07 12.87; Ta65 5.58 3.68 15.10; O66 6.03 1.92 14.22; F67 5.36 2.77 16.74; F68 4.10 5.11 15.24; F69 6.50 5.47 15.15"}, "notes_on_the_results": {"doubts": ["The program warned of the electronic state or energy of the path's start (density in vacuum).", "The program warned of the electronic state or energy of the saddle (density in vacuum)."]}, "run_times": ["search for an adatom's site with the learned potential PET-MAD and D3(BJ), 2 runs (69 atoms): 357 to 812 s each on 16 vCPUs (AMD EPYC, Intel Xeon).", "r²SCAN+rVV10 relaxation, with the learned potential PET-MAD choosing the steps, 12 runs (64 to 69 atoms): 308 to 1,222 s each on 16 vCPUs (AMD EPYC, AMD EPYC 9755, Intel Xeon).", "r²SCAN+rVV10 single point, with a search for lower electronic states, 14 runs (64 to 69 atoms): 1,507 to 4,625 s each on 16 vCPUs (AMD EPYC, AMD EPYC 9755, Intel Xeon, Intel Xeon 6975P-C).", "r²SCAN+rVV10 relaxations of a molecule in the DFT code, from several shapes and spins (5 atoms): 182 s on 8 vCPUs (AMD EPYC).", "search for the step's paths with the learned potential PET-MAD and D3(BJ) (69 atoms): 858 s on 16 vCPUs (AMD EPYC).", "starts for a second search with the learned potential PET-MAD and D3(BJ) (69 atoms): 188 s on 8 vCPUs (Intel Xeon).", "searches for saddles and their ends with a learned potential, and not DFT, 6 runs (69 atoms): 31 to 64 s each on one shared H100.", "single points on a second search's paths with the learned potential PET-MAD and D3(BJ) (69 atoms): 42 s on 4 vCPUs (Intel Xeon).", "r²SCAN+rVV10 search for saddles and their ends in the DFT code, with the learned potential PET-MAD choosing the steps (69 atoms): 4,107 s on 16 vCPUs (AMD EPYC).", "r²SCAN+rVV10 relaxation of a molecule in the DFT code, with the learned potential PET-MAD choosing the steps, 2 runs (5 atoms): 30 to 48 s each on 8 vCPUs (AMD EPYC 9755, Intel Xeon).", "r²SCAN+rVV10 single point of a molecule in the DFT code, with a search for lower electronic states, 2 runs (5 atoms): 79 to 112 s each on 8 vCPUs (AMD EPYC 9755).", "rev-vdW-DF2 single point of a molecule in the DFT code, with a search for lower electronic states (5 atoms): 91 s on 8 vCPUs (Intel Xeon).", "RPBE single point of a molecule in the DFT code, with a search for lower electronic states (5 atoms): 54 s on 8 vCPUs (Intel Xeon).", "rev-vdW-DF2 single point, with a search for lower electronic states, 2 runs (69 atoms): 1,306 to 2,001 s each on 16 vCPUs (AMD EPYC 9755).", "RPBE single point, with a search for lower electronic states, 2 runs (69 atoms): 1,092 to 1,649 s each on 16 vCPUs (AMD EPYC 9755).", "rev-vdW-DF2 single points on 3 structures in the DFT code, with a search for lower electronic states (69 atoms): 4,462 s on 16 vCPUs (Intel Xeon).", "RPBE single points on 3 structures in the DFT code, with a search for lower electronic states (69 atoms): 2,324 s on 16 vCPUs (Intel Xeon).", "r²SCAN+rVV10 force constants by finite differences in the DFT code, 4 runs (64 to 69 atoms): 1,897 to 9,826 s each on 16 vCPUs (AMD EPYC, AMD EPYC 9755, Intel Xeon).", "r²SCAN+rVV10 force constants by finite differences in the DFT code (5 atoms): 338 s on 8 vCPUs (Intel Xeon).", "search for paths from an adatom's other sides with the learned potential PET-MAD and D3(BJ) (69 atoms): 856 s on 16 vCPUs (AMD EPYC).", "relaxations with a learned potential, and not DFT (69 atoms): 1 s on one shared H100.", "r²SCAN+rVV10 rough relaxation of a proposed saddle across its mode in the DFT code, with the learned potential PET-MAD choosing the steps, 4 runs (69 atoms): 380 to 407 s each on 16 vCPUs (AMD EPYC 9755, Intel Xeon 6975P-C).", "r²SCAN+rVV10 rough relaxation of a proposed minimum in the DFT code, with the learned potential PET-MAD choosing the steps, 4 runs (69 atoms): 386 to 605 s each on 16 vCPUs (AMD EPYC 9755, Intel Xeon 6975P-C)."]}